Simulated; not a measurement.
{"formula": "Y4BiAs2Te", "space_group": "P2/m", "property": "Bader charges", "method": {"name": "r²SCAN+rVV10, with Bader's analysis of the density", "program": "our DFT code", "known_error": "In our tests on over 100 crystals, our DFT code's and VASP's mean charges of an element differed by 0.01 e in the median, and by about 0.3 e at most, in perchlorates, where our DFT code's match a calculation with all the electrons."}, "notes": ["A Bader charge is not an oxidation state: in a salt it's usually smaller, and in an alloy it also counts how the atoms share the space.", "Our own script averages the atoms' charges, and gives any maximum of the density on a bond between two like atoms of a non-metal or metalloid to those atoms.", "Electrons between the atoms, as in an electride, count as an atom's unless the density has a maximum there.", "The values leave out spin–orbit coupling."], "values": {"mean_charges_e": {"Y": 1.75, "Bi": -1.67, "As": -1.95, "Te": -1.44}, "mean_basin_volumes_Å3": {"Y": 16.3, "Bi": 41.9, "As": 34.7, "Te": 40.1}}, "structure": {"cell": {"a": 7.31, "b": 4.22, "c": 7.436, "beta": 109.11}, "sites": [["Y", "2m", 0.2388, 0, 0.7232], ["Y", "2n", 0.2564, 0.5, 0.2745], ["Bi", "1a", 0, 0, 0], ["As", "1f", 0, 0.5, 0.5], ["As", "1g", 0.5, 0, 0.5], ["Te", "1e", 0.5, 0.5, 0]], "relaxed_in": "r²SCAN+rVV10", "starting_structure": "a calculated one from the Alexandria database"}, "ground_state": {"method": "r²SCAN+rVV10", "program": "our DFT code", "energy_above_hull_meV_per_atom": 15, "magnetic_order": "none"}, "run_times": {"this_property": ["Our DFT code, r²SCAN+rVV10 single point with Bader charges (8 atoms, 384 k-points): 17 s on 16 vCPUs (AMD EPYC)."]}}